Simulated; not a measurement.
{"formula": "Cr2(SO4)3", "space_group": "R-3", "property": "relaxed structure and ground state", "method": {"name": "PBE0", "program": "dft", "in_general": "The crystal is relaxed with density functional theory in a plane-wave PAW code, using PBE0, a hybrid functional with a quarter of exact exchange, with spin. DFT starts from a learned potential's guess (PET-MAD or PET-OMat) where that lies near the starting structure, and from the starting structure too where the guess goes far. A few collinear magnetic orders are tried wherever a moment survives, and the relaxation keeps the starting symmetry unless such an order lowers it. All this is at 0 K, for perfectly ordered crystals, without zero-point energy, spin–orbit coupling, a Hubbard U or long-range dispersion forces. Here r²SCAN relaxes each crystal first and searches its magnetic orders. PBE0 then relaxes it again on a coarser k-mesh, and its energy is corrected to the usual mesh by the change that r²SCAN shows between the two. In HSE06, where we tested it, that leaves an error of about 2 meV per atom in an insulator, and up to 20 in a metal. Where both functionals give a crystal no moments and a gap of over 0.15 eV, and r²SCAN shows that the coarser mesh displaces its structure, that is corrected in the same way."}, "structure": {"cell": {"a": 8.189, "c": 22.047}, "sites": [["Cr", "6c", 0, 0, 0.1444], ["Cr", "6c", 0, 0, 0.3491], ["S", "18f", 0.0022, 0.2901, 0.7495], ["O", "18f", 0.0111, 0.8063, 0.1933], ["O", "18f", 0.0278, 0.2019, 0.0897], ["O", "18f", 0.0787, 0.2234, 0.701], ["O", "18f", 0.0787, 0.2253, 0.401]], "relaxed_in": "PBE0", "starting_structure": "a measured one from the Crystallography Open Database", "before_relaxation": {"space_group": "R-3", "cell": {"a": 8.124, "c": 21.944}, "sites": [["Cr", "6c", 0, 0, 0.1439], ["Cr", "6c", 0, 0, 0.3492], ["S", "18f", 0.0023, 0.2908, 0.7493], ["O", "18f", 0.0073, 0.8036, 0.1927], ["O", "18f", 0.0349, 0.2049, 0.0891], ["O", "18f", 0.0824, 0.2252, 0.7009], ["O", "18f", 0.0849, 0.2271, 0.4008]]}}, "values": {"volume_Å3_per_atom": 12.55, "density_g_per_cm3": 3.05, "formation_energy_eV_per_atom": -1.694, "band_gap_eV": 5.59, "least_direct_gap_eV": 5.65, "magnetic_order": "antiferromagnetic", "net_spin_moment_μB_per_formula_unit": 0.0, "largest_atomic_spin_moment_μB": 2.44}, "measured": ["Measured at an unlisted temperature: a = 8.124 Å and c = 21.944 Å (Zeitschrift für Kristallographie 204, 57, 1993; COD 9011500). The relaxed volume is 2.1% larger. In the measured cell, the relaxed fractional coordinates put every atom within 0.06 Å of its measured place."], "notes_on_the_results": {"notes": ["Relaxed Cr₂(SO₄)₃: space group R-3, 34 atoms in the primitive cell, 12.55 Å³ per atom, 3.05 g/cm³", "Neighbours: Cr1 and Cr2 have 6 O at 1.95 to 1.98 Å [CrO₆ octahedron, angles 85 to 96°]. S has 4 O (3 at 1.46 and 1 at 1.47 Å). O1, O2, O3 and O4 have 1 S at 1.46 to 1.47 Å and 1 Cr at 1.95 to 1.98 Å (S–O–Cr 139 to 153°).", "Formation energy: −1.694 eV per atom, from antiferromagnetic bcc Cr (space group Im-3m), orthorhombic S₈ (space group Fddd) and O₂ molecules.", "Magnetism: antiferromagnetic, with no net moment. Spins are opposed in all of the Cr1–Cr2 pairs at 4.51 Å and in all of the Cr2–Cr2 pairs at 4.78 Å. The spins form alternating (012) layers, 2.4 to 3.5 Å apart. The moments within atomic spheres, whose radii are about 0.4 of each atom's shortest bond and so grow with it, are Cr1 ±2.44, Cr2 ±2.44 μB. r²SCAN searched the magnetic orders from 19 collinear starts, and its best with opposed spins was then relaxed in PBE0, as were parallel spins. In PBE0 it lies 2.8 meV per Cr below them. In r²SCAN itself, the best order with opposed spins lies 3.4 meV per Cr below parallel spins.", "r²SCAN had relaxed the crystal to 12.40 Å³ per atom.", "Band gap (PBE0): 5.59 eV, indirect, from the zone-boundary point k = (0.5, 0, 0.5) to the zone-boundary point k = (0, 0.5, 1). The least direct gap is 5.65 eV, at a point near k = (0, 0.28, 0.41). On this structure r²SCAN's gap is 2.89 eV, and its least direct gap is 2.93 eV. Here k is in the reciprocal axes of the conventional cell."]}, "run_times": {"this_calculation": ["The learned potential PET-OMat, first guess at the structure, which DFT may not use (34 atoms): 10 s on 4 vCPUs (AMD EPYC).", "r²SCAN single point, 19 runs (spin-polarised): from 4 s (34 atoms, 25 k-points) to 26 s (34 atoms, 98 k-points) on 16 vCPUs, summing to 4.2 min.", "r²SCAN single point, 9 runs (34 atoms, 16 k-points): from 7 s (light settings) to 11 s (spin-polarised) on 4 vCPUs (AMD EPYC), summing to 87 s.", "r²SCAN relaxation (34 atoms, 25 k-points, spin-polarised, 6 steps): 13 s on 16 vCPUs (Intel Xeon).", "PBE0 single point, 2 runs (34 atoms, 16 k-points, spin-polarised): 59 to 60 s each on 16 vCPUs.", "PBEsol+U single point, 2 runs (34 atoms, 9 k-points, spin-polarised): 6 to 10 s each on 4 vCPUs (AMD EPYC).", "PBE0 single point, 2 runs (34 atoms, 16 k-points, spin-polarised): 1.9 to 2.4 min each on 16 vCPUs (AMD EPYC).", "PBE0 relaxation, 2 runs (34 atoms, 16 k-points, spin-polarised): 2.1 min (6 steps) and 2.5 min (7 steps) on 16 vCPUs (AMD EPYC).", "r²SCAN single point with band energies, 3 runs (34 atoms, 98 k-points, spin-polarised): from 30 s (bands at 15 k-points) to 57 s (bands at 59 k-points) on 16 vCPUs (AMD EPYC), summing to 2.0 min.", "PBE0 single point with band energies (34 atoms, 16 k-points, bands at 2 k-points, spin-polarised): 3.8 min on 16 vCPUs (AMD EPYC).", "Together these used 5.8 vCPU-hours."]}}